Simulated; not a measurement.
{"formula": "La5Sb2Te2", "space_group": "Cmce", "property": "magnetic ground state among collinear orders", "method": {"name": "r²SCAN+rVV10", "program": "dft", "known_error": "On metals with no moment on V to Ni or in an f shell in our tests, it told rightly whether a magnet has a net moment or is an antiferromagnet in 4 of 7, gave moments to 7 of 18 that have no magnetic order, and made weak magnets' moments several times too large. Its competing phases and elements may have used any of our builds. Put on one zero, their energies agreed within 0.13 meV per atom in nine of ten, but about one magnetic run in fifty ended in another state."}, "notes": ["The moments are spins alone, and a site's is that within a sphere whose radius is about 0.4 of its atom's shortest bond.", "A label such as La1 counts that element's sites, in the structure's order.", "The values with spin–orbit coupling rest on a further run, with no atom moved and the spins started along c. All the others leave it out."], "caution": "Some of these results are doubtful; see the notes after them.", "values": {"magnetic_order": "ferromagnetic", "kind_of_order_is_decided_in_this_method": false, "net_moment_μB_per_formula_unit": 0.98, "magnetisation_T": 0.039, "site_moments_μB": {"La1": 0.12, "La2": 0.08}, "spin_polarisation_at_fermi_level_percent": -27, "with_spin_orbit": {"net_spin_moment_μB_per_formula_unit": 1.22}, "without_it_on_the_same_k_points": {"net_spin_moment_μB_per_formula_unit": 1.22}, "list_of_orders": [{"order": "parallel spins", "energy_meV_per_magnetic_atom": 0}, {"order": "no moments", "energy_meV_per_magnetic_atom": 4.0}]}, "structure": {"cell": {"a": 16.21, "b": 8.492, "c": 8.536}, "sites": [["La", "4a", 0, 0, 0], ["La", "16g", 0.1343, 0.1587, 0.3427], ["Sb", "8f", 0, 0.1436, 0.6433], ["Te", "8d", 0.1988, 0, 0]], "relaxed_in": "r²SCAN+rVV10", "starting_structure": "a calculated one from the Alexandria database"}, "ground_state": {"method": "r²SCAN+rVV10", "program": "dft", "energy_above_hull_meV_per_atom": 80}, "notes_on_the_results": {"notes": ["By their coarse meshes of k-points, the list's energies can be several meV off.", "The polarisation is averaged over about 0.1 eV, and is negative since it favours the minority spin.", "The magnetic order is undecided, since the lowest states are too close to rank with confidence. One of them has no moments, and the values are for another. The pairs that Te bridges at over 140° are La–Te–La at 6.23 to 6.44 Å (144 to 145°). DFT often gives a metal weak moments that the real one lacks, so this one's may not be real.", "No state is clearly lower than this one, of those found from eight collinear starts. The list's distances and energies, per La, are from rougher runs with fewer k-points, on the structure relaxed from parallel spins. With the two compared states relaxed and with the full k-points, the best other state lies 3.3 meV per La higher. One rougher run, whose opposed spins are slight within the atomic spheres, ended 3.3 meV per La above parallel spins, and isn't counted among the other states."]}}